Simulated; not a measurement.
{"formula": "CeNi5B2", "space_group": "Immm", "property": "orbital make-up of the electronic states", "method": {"name": "r²SCAN, with Löwdin's projections of the states", "program": "our DFT code", "known_error": "In our tests on 61 crystals, our DFT code and VASP agreed within 0.05 eV on a centre and 1 point on a share nine times in ten, but another choice of orbitals often changes a share by 10 to 60% of itself, and typically moves a centre by 0.1 eV, or by 0.3 for an early metal's d and 0.7 for a metal's p."}, "notes": ["Our DFT code projects the states on free atoms' orbitals, made orthogonal by Löwdin's method, and our own script averages over energy, so counts and shares are approximate.", "A shell's centre is the mean energy of the middle 80% of its filled states, over all its element's atoms, and its marks are the means around their 10% and 90% points. Its count includes its share of the bonds, so a formally empty shell has one too.", "Energies are from the Fermi level, and states are counted down to −12 eV, or −17 for Ce 5d and B 2p. A shell may have gaps between its marks, so its centre is a mean and needn't be a level. Weight in a distant band can pull a mark far out, and the centre too.", "Densities of states are of both spins, and are converged to about 5%, except beside narrow peaks and in dips. Those at the Fermi level are averaged over about 0.1 eV, so beside a steep edge they take in its tail.", "The rest of the states lies in shells that aren't named, such as most elements' outer s, or in no orbital, as between the atoms. Most metals' empty p shells aren't projected on, so their neighbours' counts and shares take in part of that weight.", "The d shell of Ce is wide enough to take in part of the neighbours' states, so its weight in the filled states and at the Fermi level can be too high.", "These states are calculated without spin–orbit coupling, which would split Ce 4f.", "The remaining notes are on the crystal's structure and ground state.", "r²SCAN leaves the 4f electron of trivalent Ce at the Fermi level, which can make an insulator a metal. A partly filled 4f shell has several states in r²SCAN, and a calculation can end in one that is up to 0.1 eV per atom above the lowest."], "values": {"filled_shells": {"Ce 5d": {"electrons_per_atom": 2.7, "centre_eV": -3.2, "lower_mark_eV": -7.4, "upper_mark_eV": -0.5}, "Ce 4f": {"electrons_per_atom": 1.0, "centre_eV": -1.2, "lower_mark_eV": -3.5, "upper_mark_eV": -0.1}, "Ni 3d": {"electrons_per_atom": 8.8, "centre_eV": -2.37, "lower_mark_eV": -4.3, "upper_mark_eV": -1.0}, "B 2p": {"electrons_per_atom": 2.7, "centre_eV": -4.1, "lower_mark_eV": -6.1, "upper_mark_eV": -1.2}}, "states_at_the_fermi_level_per_eV_per_atom": 0.54, "mean_states_per_eV_per_atom_in_ranges_from_the_fermi_level": {"−1.5 to 0 eV": 1.13, "−0.3 to 0 eV": 0.59, "0 to 0.3 eV": 0.8, "0 to 1.5 eV": 1.55}, "shares_at_the_fermi_level_percent": {"Ni 3d": 39, "Ce 4f": 28, "B 2p": 13, "Ce 5d": 12, "the rest": 8}, "states_at_the_fermi_level_per_eV_per_atom_of_its_element": {"Ce 5d": 0.52, "Ce 4f": 1.23, "Ni 3d": 0.34, "B 2p": 0.27}}, "structure": {"cell": {"a": 3.448, "b": 6.136, "c": 8.461}, "sites": [["Ce", "2a", 0, 0, 0], ["Ni", "2d", 0.5, 0, 0.5], ["Ni", "8l", 0, 0.1914, 0.3413], ["B", "4j", 0.5, 0, 0.2644]], "relaxed_in": "r²SCAN", "starting_structure": "a calculated one from the Alexandria database"}, "ground_state": {"method": "r²SCAN", "program": "our DFT code", "energy_above_hull_meV_per_atom": 39, "magnetic_order": "none"}, "notes_on_the_results": {"notes": ["Within 1.5 eV of the Fermi level the density of states, per eV and atom and averaged over about 0.1 eV, is highest (4.32) at +0.65 eV. It stays above half of that from +0.48 to +0.83 eV. Within 1.5 eV of the Fermi level it is lowest (0.53) at −0.70 eV."]}, "run_times": {"this_property": ["Our DFT code, r²SCAN single point with density of states (8 atoms, 12×12×12 k-mesh, 22×22×22 k-mesh for the density of states): 87 s on 16 vCPUs (Intel Xeon)."]}}